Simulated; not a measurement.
{"formula": "Sr3Ca2Ir", "space_group": "C2/c", "property": "Mössbauer parameters", "of": {"nucleus": "193Ir"}, "method": {"name": "r²SCAN+rVV10", "program": "dft", "known_error": "These runs use the DFT code's usual PAW data, as the ground state did."}, "notes": ["The hyperfine field rests on the calculated magnetic order, leaves out its orbital and dipolar parts, which can be as large, and isn't given as a value. It has hardly been tested at this nucleus, and may be several times off.", "Spin–orbit coupling is left out, which can move the gradients at and beside Ir. In our tests it moved some heavy elements' by next to nothing, and Bi's in Bi₂Se₃ by over half.", "The gradients are those of the magnetic state, whose order, uneven filling of the orbitals or slight distortion can give a site a gradient or an asymmetry that the structure's symmetry forbids."], "caution": "The crystal's structure or ground state is in some doubt; see the notes after the results.", "structure": {"cell": {"a": 12.141, "b": 9.15, "c": 9.531, "beta": 107.31}, "sites": [["Sr", "4e", 0, 0.086, 0.25], ["Sr", "8f", 0.0438, 0.3247, 0.9558], ["Ca", "8f", 0.2364, 0.4052, 0.3459], ["Ir", "4e", 0, 0.408, 0.25]], "relaxed_in": "r²SCAN+rVV10", "starting_structure": "a calculated one from the Alexandria database"}, "values": {"sites": {"Ir": {"isomer_shift_mm_per_s": 2.76, "quadrupole_splitting_mm_per_s": -0.63, "Vzz_1e21_V_per_m2": -4.05, "asymmetry": 0.08, "Vzz_axis": "at 81° to its shortest bond (to Ca)", "contact_hyperfine_field_T": null}}}, "ground_state": {"method": "r²SCAN+rVV10", "program": "dft", "energy_above_hull_meV_per_atom": 96, "magnetic_order": "ferromagnetic", "kind_of_order_is_decided_in_this_method": false}, "notes_on_the_results": {"notes": ["The parameters are for atoms at rest. Velocities are for the γ ray of 73 keV. The splitting has the sign of eQVzz, for the ground level's tabulated quadrupole moment Q of +751 mb (Stone, IAEA, INDC(NDS)-0833, 2021).", "At Ir the calculation gives a contact hyperfine field of +2.6 T, counted as positive along the crystal's net spin moment.", "The isomer shift is against Ir metal, from the density at the nucleus by a straight line that is fitted to the measured shifts of 7 sites. So few sites make the known error itself unsure, and five of them are complex ions, which we calculated in salts of our own choice.", "The remaining notes are on the crystal's structure and ground state.", "The magnetic order is undecided, since no order with opposed spins was tried. DFT often gives a metal weak moments that the real one lacks, so this one's may not be real."]}, "run_times": {"this_property": ["r²SCAN+rVV10 single point with electric field gradients (12 atoms, 384 k-points, spin-polarised): 3.4 min on 16 vCPUs (Intel Xeon).", "r²SCAN+rVV10 single point with electric field gradients on a coarser k-mesh as a check (12 atoms, 192 k-points, spin-polarised): 1.8 min on 16 vCPUs (Intel Xeon).", "Together these used 82 vCPU-minutes."]}}